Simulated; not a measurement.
{"formula": "TiRh3", "space_group": "Pm-3m", "property": "pair of antisites", "of": {"defect": "Rh and Ti on each other's sites", "charge": 0}, "method": {"name": "r²SCAN supercell, relaxed in a fixed cell", "program": "dft", "known_error": "It wasn't checked against measurement; in seven tests a larger cell changed it by up to 0.34 eV, and may change it by more where the two atoms aren't neighbours or leave their sites."}, "notes": ["Two nearby atoms of unlike elements, from among Rh and Ti, were exchanged in a supercell of 48 atoms that repeats every 9.4 Å, and all atoms were relaxed in the fixed cell."], "caution": "The crystal's structure or ground state is in some doubt; see the notes after the results.", "structure": {"cell": {"a": 3.821}, "sites": [["Ti", "1a", 0, 0, 0], ["Rh", "3c", 0, 0.5, 0.5]], "relaxed_in": "r²SCAN", "starting_structure": "a measured one from the Crystallography Open Database"}, "values": {"energy_to_exchange_two_nearby_atoms_eV": 1.84}, "ground_state": {"method": "r²SCAN", "program": "dft", "energy_above_hull_meV_per_atom": 0, "magnetic_order": "none"}, "notes_on_the_results": {"notes": ["The pair is Rh–Ti (2.70 Å), whose exchange takes 1.84 eV.", "The mean distance to the atoms that were nearest to each site goes from 2.70 to 2.72 Å with Ti on Rh's site and from 2.70 to 2.67 Å with Rh on Ti's site.", "A learned potential (PET-OMat) gave DFT its first guess, and found no other low minimum by pushing the atoms around this pair, leaving aside any in which it goes back.", "The remaining notes are on the crystal's structure and ground state.", "Learned potentials relaxed some other structures of this formula and put them higher, and DFT didn't calculate them, so one may still be lower."]}, "run_times": {"this_property": ["The learned potential PET-OMat, relaxations of a supercell with an antisite pair (48 atoms, 1 defect position): 15 s on 16 vCPUs (Intel Xeon).", "r²SCAN relaxation in a fixed cell, 2 runs (48 atoms, 3×3×3 k-mesh, 4 steps): 4.8 to 5.2 min each on 16 vCPUs (AMD EPYC).", "r²SCAN single point, 3 runs (48 atoms): from 3.9 min (3×3×3 k-mesh, spin-polarised) to 10 min (6×6×6 k-mesh) on 16 vCPUs (AMD EPYC), summing to 18 min.", "r²SCAN single point, 2 runs (4 atoms): 8 s (324 k-points) and 49 s (2,592 k-points) on 4 vCPUs (AMD EPYC).", "Together these used 7.6 vCPU-hours.", "Its runs, timed or not, include those on the perfect crystal."]}}